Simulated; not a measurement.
{"formula": "Y6Cu5Al", "space_group": "Cmmm", "property": "electric field gradients and quadrupole couplings", "method": {"name": "r²SCAN", "program": "dft", "known_error": "In our tests on 74 crystals, 83 quadrupole couplings of various elements lay typically 10% from the measured ones, and within 25% four times in five, though small ones can be far off."}, "notes": ["The gradients are for atoms at rest. Vzz is the tensor's principal value of largest size. A coupling is the size of eQVzz/h, for the isotope's tabulated quadrupole moment Q (Stone, IAEA, INDC(NDS)-0833, 2021). A site's number counts its element's sites in the structure's order."], "caution": "Some of these results are doubtful; see the notes after them.", "structure": {"cell": {"a": 4.904, "b": 14.818, "c": 7.038}, "sites": [["Y", "4k", 0, 0, 0.2395], ["Y", "8n", 0, 0.3301, 0.2478], ["Cu", "2b", 0.5, 0, 0], ["Cu", "4i", 0, 0.1678, 0], ["Cu", "4j", 0, 0.154, 0.5], ["Al", "2c", 0.5, 0, 0.5]], "relaxed_in": "r²SCAN", "starting_structure": "a calculated one from the Alexandria database"}, "values": {"sites": {"Y1": {"Vzz_1e21_V_per_m2": null}, "Y2": {"Vzz_1e21_V_per_m2": -1.85, "asymmetry": 0.7}, "Cu1": {"Vzz_1e21_V_per_m2": 1.71, "asymmetry": 0.07, "Vzz_axis": "along a", "isotope": "63Cu", "quadrupole_coupling_size_MHz": 9.07, "highest_NQR_line_MHz": 4.54}, "Cu2": {"Vzz_1e21_V_per_m2": -0.61, "asymmetry": 0.25, "Vzz_axis": "along a", "isotope": "63Cu", "quadrupole_coupling_size_MHz": 3.27, "highest_NQR_line_MHz": 1.65}, "Cu3": {"Vzz_1e21_V_per_m2": -0.37, "asymmetry": 0.19, "Vzz_axis": "along a", "isotope": "63Cu", "quadrupole_coupling_size_MHz": 1.98, "highest_NQR_line_MHz": 0.996}, "Al": {"Vzz_1e21_V_per_m2": 0.51, "asymmetry": 0.98, "isotope": "27Al", "quadrupole_coupling_size_MHz": 1.82, "highest_NQR_line_MHz": 0.484}}}, "ground_state": {"method": "r²SCAN", "program": "dft", "energy_above_hull_meV_per_atom": 34, "magnetic_order": "none"}, "notes_on_the_results": {"notes": ["In 10²¹ V/m², Vzz comes out as −0.07 (asymmetry 0.89) at Y1. That isn't given as a value, since it changes much with the k-points.", "At Cu1, a coarser mesh of k-points changes the gradient by 6%.", "At Cu2, a coarser mesh of k-points changes the gradient by 13%.", "At Cu3, a coarser mesh of k-points changes the gradient by 13%.", "By Löwdin's projections, Cu1's d orbitals hold 9.71 electrons, and dxy + dx²−y² − (dxz + dyz)/2 − dz² is +0.01, with z along the axis of Vzz; Cu2's d orbitals hold 9.70 electrons, and dxy + dx²−y² − (dxz + dyz)/2 − dz² is 0.00, with z along the axis of Vzz; Cu3's d orbitals hold 9.70 electrons, and dxy + dx²−y² − (dxz + dyz)/2 − dz² is 0.00, with z along the axis of Vzz. These counts move charge from anions to cations, so they compare only between sites with like neighbours, and to about 0.03 electron. A positive imbalance makes Vzz more positive, but uneven p orbitals, which aren't counted, often outweigh it.", "At Y2 and Al, a coarser mesh of k-points may change the gradient by up to a quarter, or by 0.04 × 10²¹ V/m² where it is small.", "Where the asymmetry is near 1, Vzz's sign and axis say little."]}, "run_times": {"this_property": ["r²SCAN single point with electric field gradients, 2 runs (12 atoms): 15 s (360 k-points) and 26 s (756 k-points) on 16 vCPUs (AMD EPYC).", "r²SCAN single point (12 atoms, 360 k-points): 17 s on 16 vCPUs (AMD EPYC).", "Together these used 15 vCPU-minutes."]}}